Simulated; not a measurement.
{"formula": "BaSrYBiO6", "space_group": "P222", "property": "Bader charges", "method": {"name": "r²SCAN, with Bader's analysis of the density", "program": "our DFT code", "known_error": "In our tests on over 100 crystals, our DFT code's and VASP's mean charges of an element differed by 0.01 e in the median, and by about 0.3 e at most, in perchlorates, where our DFT code's match a calculation with all the electrons."}, "notes": ["A Bader charge is not an oxidation state: in a salt it's usually smaller, and in an alloy it also counts how the atoms share the space.", "Our own script averages the atoms' charges, and gives any maximum of the density on a bond between two like atoms of a non-metal or metalloid to those atoms.", "The values leave out spin–orbit coupling.", "The remaining notes are on the crystal's structure and ground state.", "The gap in r²SCAN is typically 20 to 30% too narrow, by our tests."], "caution": "The crystal's structure or ground state is in some doubt; see the notes after the results.", "structure": {"cell": {"a": 8.522, "b": 8.535, "c": 8.487}, "sites": [["Ba", "1a", 0, 0, 0], ["Ba", "1b", 0.5, 0, 0], ["Ba", "1c", 0, 0.5, 0], ["Ba", "1g", 0, 0.5, 0.5], ["Sr", "1d", 0, 0, 0.5], ["Sr", "1e", 0.5, 0.5, 0], ["Sr", "1f", 0.5, 0, 0.5], ["Sr", "1h", 0.5, 0.5, 0.5], ["Y", "4u", 0.2517, 0.2498, 0.7479], ["Bi", "4u", 0.2523, 0.2496, 0.253], ["O", "4u", 0.0083, 0.2681, 0.2192], ["O", "4u", 0.2096, 0.214, 0.4929], ["O", "4u", 0.239, 0.0073, 0.2174], ["O", "4u", 0.2727, 0.4923, 0.2886], ["O", "4u", 0.2906, 0.2836, 0.0092], ["O", "4u", 0.493, 0.2285, 0.2957]], "relaxed_in": "r²SCAN", "starting_structure": "a calculated one from the Materials Project"}, "values": {"mean_charges_e": {"Ba": 1.58, "Sr": 1.65, "Y": 2.21, "Bi": 2.61, "O": -1.34}, "mean_basin_volumes_Å3": {"Ba": 23.2, "Sr": 17.6, "Y": 11.9, "Bi": 12.1, "O": 14.9}}, "ground_state": {"method": "r²SCAN", "program": "our DFT code", "energy_above_hull_meV_per_atom": 18, "magnetic_order": "none"}, "notes_on_the_results": {"notes": ["The remaining notes are on the crystal's structure and ground state.", "Learned potentials relaxed some other structures of this formula and put them higher, and DFT didn't calculate them, so one may still be lower."]}, "run_times": {"this_property": ["Our DFT code, r²SCAN single point with Bader charges (40 atoms, 54 k-points): 32 s on 16 vCPUs (AMD EPYC)."]}}